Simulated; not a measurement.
{"formula": "Na2USe4", "space_group": "Cmmm", "property": "orbital make-up of the electronic states", "method": {"name": "r²SCAN+rVV10, with Löwdin's projections of the states", "program": "our DFT code", "known_error": "In our tests on 61 crystals, our DFT code and VASP agreed within 0.05 eV on a centre and 1 point on a share nine times in ten, but another choice of orbitals often changes a share by 10 to 60% of itself, and typically moves a centre by 0.1 eV, or by 0.3 for an early metal's d and 0.7 for a metal's p."}, "notes": ["Our DFT code projects the states on free atoms' orbitals, made orthogonal by Löwdin's method, and our own script averages over energy, so counts and shares are approximate.", "A shell's centre is the mean energy of the middle 80% of its filled states, over all its element's atoms, and its marks are the means around their 10% and 90% points. Its count includes its share of the bonds, so a formally empty shell has one too.", "Energies are from the valence-band top, and states are counted down to −12 eV, or −17 for U 6d and Se 4p. A shell may have gaps between its marks, so its centre is a mean and needn't be a level. Weight in a distant band can pull a mark far out, and the centre too.", "In reality the 5f states of U are much changed by spin–orbit coupling and by correlation, which are left out, so their figures are only a rough guide.", "The shares of the highest filled and the lowest empty state are means over any states that are degenerate with them. Those within 0.3 eV can differ, since a flatter band nearby can outweigh that state.", "The rest of the states lies in shells that aren't named, such as most elements' outer s, or in no orbital, as between the atoms. Most metals' empty p shells aren't projected on, so their neighbours' counts and shares take in part of that weight.", "The d shell of U is wide enough to take in part of the neighbours' states, so its weight in the filled states can be too high.", "These states are calculated without spin–orbit coupling, which would split Se 4p, and could mix or swap the make-up of the band edges.", "The remaining notes are on the crystal's structure and ground state.", "The ground state's two gaps alone don't show whether spin–orbit coupling has inverted the bands.", "With spin–orbit coupling a gap in r²SCAN+rVV10 is usually too narrow, unless the bands are inverted, so it needn't be nearer the real one than the gap without."], "caution": "The crystal's structure or ground state is in some doubt; see the notes after the results.", "structure": {"cell": {"a": 8.166, "b": 11.856, "c": 4.182}, "sites": [["Na", "4e", 0.25, 0.25, 0], ["U", "2c", 0.5, 0, 0.5], ["Se", "4g", 0.2819, 0, 0], ["Se", "4j", 0, 0.2802, 0.5]], "relaxed_in": "r²SCAN+rVV10", "starting_structure": "a calculated one from the Alexandria database"}, "values": {"filled_shells": {"U 6d": {"electrons_per_atom": 2.9, "centre_eV": null, "lower_mark_eV": null, "upper_mark_eV": -1.5}, "U 5f": {"electrons_per_atom": 2.8, "centre_eV": -1.13, "lower_mark_eV": -2.0, "upper_mark_eV": -0.7}, "Se 4p": {"electrons_per_atom": 4.5, "centre_eV": -1.67, "lower_mark_eV": -3.0, "upper_mark_eV": -0.6}}, "shares_within_0.3_eV_of_the_valence_band_top_percent": {"Se 4p": 93, "U 5f": 5, "U 6d": 1, "the rest": 1}, "shares_within_0.3_eV_of_the_conduction_band_bottom_percent": {"U 5f": 96, "Se 4p": 3, "the rest": 1}, "shares_of_the_highest_filled_state_percent": {"Se 4p": 99, "U 6d": 1, "the rest": 1}, "shares_of_the_lowest_empty_state_percent": {"U 5f": 96, "Se 4p": 3, "the rest": 1}}, "ground_state": {"method": "r²SCAN+rVV10", "program": "our DFT code", "energy_above_hull_meV_per_atom": 132, "magnetic_order": "none"}, "notes_on_the_results": {"notes": ["Part of U 6d lies far down, among the s bands, which pull its lower mark down to −12.0 eV, and can pull its centre too, which comes out at −3.92 eV, so neither is given as a value.", "The remaining notes are on the crystal's structure and ground state.", "At its size, the gap in r²SCAN+rVV10 is typically 20 to 40% too narrow, by our tests, and can be under half the real one."]}, "run_times": {"this_property": ["Our DFT code, r²SCAN+rVV10 single point with density of states (7 atoms, 175 k-points, 1,053-point k-mesh for the density of states): 19 s on 16 vCPUs (Intel Xeon)."]}}